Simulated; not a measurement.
{"material": "amorphous SiO₂/largely crystalline HfO₂ with an oxide layer of 50% Mo and 50% Pr", "family": "dipole layers between amorphous silica and largely crystalline hafnia", "design": {"dopant": "Pr", "codopant": "Mo", "share": 50}, "added_cations_1e14_per_cm2": {"Mo": 3.63, "Pr": 3.63}, "method": "Learned potentials made this structure. NEP89 quenched the two films, and PET-MAD relaxed them, and then, with every mass set to 25 u, melted the middle of the stack at 5000 K, held it at 3200 K for 4.5 ps, cooled it to 1400 K in 9 ps and then to 100 K, and relaxed it. r²SCAN in our DFT code at 500 eV (PAW, Γ point, dipole correction) then relaxed it for up to 12 steps, towards 0.12 eV/Å. Atoms tagged 0 stayed where the potentials put them, and those tagged 2 moved as one body. The undoped stacks' and crystalline oxides' values were calculated beforehand in our DFT code, with the same PAW files. A threshold shift is the vacuum step of a blank, which is the same stack with a layer of HfO₂, less this stack's. The learned potential is poor for open 4f shells, so it melted La in place of Pr, and only the DFT relaxation tells the two apart. There Pr is trivalent, with its 4f electrons held in the core, so their levels are left out of the gap.", "check_against_measurements": "This method missed its check: for six elements, differences between mean shifts were 0.32 V off, where 0.25 was allowed and predicting no change gives 0.44. That supports a large change's direction, and not its size. The other quantities are unchecked. No measured shift was compared for Mo. No measured shift was compared for Pr.", "limits": "There is no silicon channel, gate metal or fixed charge, and the layer was put at the interface by hand. The potentials have no explicit long-range electrostatics. PET-MAD's energies favour large dipoles more than r²SCAN's do, so it probably exaggerates differences between layers. The slab's free faces can set its gap. The melt's height is fixed by an assumed volume for each oxide, which the added thickness mostly repeats.", "note": "This is one small glass. Its step scatters from glass to glass by 0.6 to 1.2 V, depending on the layer, so only the mean of many is a prediction. A state's shares are as our DFT code divides it among the atoms, and another division would give other shares.", "caution": "Some of these results are doubtful; see the notes after them.", "zero_of_the_shifts": "The blank only adds HfO₂ to HfO₂, which should shift nothing, yet its vacuum step lies 0.26 ± 0.05 V from that of the stack with no layer, for an unknown cause. So the zero of these shifts is unsure by about that much, and those from the blank were mostly more negative than the measured ones.", "threshold_shift_of_all_cells_V": {"mean": -0.447, "standard_error": 0.077, "cells": 127, "mean_from_the_stack_with_no_layer": -0.185}, "r2SCAN": {"vacuum_step_hafnia_less_silica_eV": -0.981, "slab_gap_eV": 2.954, "highest_filled_state_shares": {"O": 0.95, "Si": 0.0, "Hf": 0.02, "Pr": 0.02, "Mo": 0.01}, "lowest_empty_state_shares": {"O": 0.39, "Si": 0.02, "Hf": 0.0, "Pr": 0.03, "Mo": 0.56}, "threshold_shift_V": -0.708, "largest_force_left_eV_per_angstrom": 0.089, "dopants": {"Mo": {"effective_coordination_number": 4.07, "oxygen_bond_angstrom": 1.786, "share_of_its_oxygens_on_Si": 0.28, "share_of_its_oxygens_on_Hf": 0.17}, "Pr": {"effective_coordination_number": 6.22, "oxygen_bond_angstrom": 2.465, "share_of_its_oxygens_on_Si": 0.18, "share_of_its_oxygens_on_Hf": 0.45}}, "Si_O_Si_bridges": 43, "oxygens_on_one_Si": 9, "O_O_bonds": 0}, "structure_from_the_learned_potentials": {"cell_angstrom": [10.5, 10.5, 30.0], "elements": "O O O O O O O O O Si O O Si Si O Si Si Si O O O O O O O Si O O O O O Si O O O O O O O O O O Si Si Si O Si O O O Si O O O Si Si O O Si Si Si O Si O Si Si O O Si O Si Si O Hf O O O O O O O Hf Hf O O O Hf Hf O Hf O O O Hf Hf O Hf O O O Hf O O O O O O Hf O O O O Hf O O Hf O Hf Hf O O O O Hf O Hf O O O O O Hf O Hf Hf O Hf Hf O Hf O Hf O O O O O O O Pr O O Pr Pr O O O Mo O O O O O O Mo Pr Mo O O Mo", "tags": "10010001001010111010110111011000110111100011001000000010111011111011000022212112122111212112221111111212121121222111112212211211122222122122212211111111111111111111111111", "positions_angstrom": [[3.952, 0.525, 9.787], [7.977, 2.748, 6.95], [0.426, 9.484, 7.532], [1.323, 4.287, 12.028], [2.584, 2.646, 5.822], [4.185, 0.449, 6.284], [9.515, 9.741, 5.346], [1.423, 5.742, 9.838], [2.039, 4.202, 7.849], [7.746, 1.691, 8.145], [0.238, 9.619, 12.186], [6.371, 1.012, 7.689], [3.146, 1.855, 9.302], [0.568, 9.525, 5.906], [9.962, 1.757, 14.43], [5.108, 4.476, 9.495], [1.177, 5.769, 11.433], [9.56, 9.828, 8.32], [6.373, 1.758, 11.808], [1.297, 8.131, 5.408], [8.506, 6.297, 10.104], [4.4, 3.012, 9.164], [8.597, 4.931, 5.708], [9.66, 9.434, 9.862], [7.802, 2.237, 9.705], [6.364, 0.112, 12.071], [0.085, 3.268, 6.32], [7.393, 5.977, 12.385], [5.299, 4.858, 11.081], [8.351, 9.051, 7.564], [9.152, 0.88, 8.15], [5.559, 10.349, 6.942], [4.929, 7.197, 12.308], [10.212, 6.282, 11.965], [2.138, 6.81, 7.584], [5.915, 10.419, 13.54], [8.232, 0.279, 11.667], [8.804, 2.855, 12.222], [2.19, 2.385, 10.472], [9.245, 4.48, 8.292], [2.243, 1.184, 7.975], [7.773, 6.522, 7.66], [8.659, 6.655, 11.653], [3.501, 7.85, 11.863], [9.147, 3.828, 6.784], [1.614, 5.299, 5.526], [8.992, 2.888, 13.89], [8.038, 7.598, 5.323], [1.598, 0.23, 5.573], [6.657, 4.666, 8.919], [1.607, 3.85, 6.33], [4.051, 5.562, 8.842], [10.165, 6.702, 6.688], [6.602, 9.758, 5.802], [7.888, 1.95, 11.271], [1.216, 6.734, 6.249], [9.626, 4.404, 14.264], [5.957, 9.751, 10.773], [4.688, 9.604, 9.712], [2.69, 1.112, 6.405], [5.75, 5.77, 12.37], [2.873, 9.052, 12.764], [9.356, 9.509, 11.425], [3.754, 8.429, 10.342], [1.551, 9.93, 13.123], [8.066, 5.465, 8.84], [7.569, 2.81, 14.652], [8.496, 8.252, 11.921], [8.619, 6.443, 6.287], [5.19, 9.317, 8.173], [2.451, 5.576, 8.597], [8.099, 9.102, 5.953], [5.417, 3.761, 22.86], [3.947, 7.262, 24.247], [2.652, 2.015, 24.622], [6.746, 2.043, 21.003], [5.094, 9.011, 24.673], [6.811, 5.46, 20.96], [1.672, 3.75, 18.953], [7.946, 3.763, 22.67], [9.252, 9.199, 20.155], [6.534, 5.511, 23.151], [1.283, 2.015, 23.147], [1.546, 2.147, 20.998], [9.61, 3.784, 18.99], [0.246, 1.796, 17.219], [1.284, 9.013, 23.145], [0.383, 2.094, 19.299], [10.345, 2.011, 24.674], [2.878, 0.179, 20.541], [5.755, 2.024, 17.025], [2.652, 9.016, 24.62], [2.65, 5.518, 24.621], [3.947, 0.262, 24.25], [8.206, 3.751, 20.562], [4.33, 3.699, 18.922], [3.009, 3.761, 20.532], [4.048, 1.93, 20.727], [2.605, 9.228, 17.188], [5.352, 9.51, 16.581], [0.27, 5.493, 19.359], [2.697, 7.263, 22.663], [1.476, 8.943, 21.03], [5.092, 5.511, 24.673], [1.288, 0.234, 19.222], [7.901, 5.514, 24.626], [3.948, 9.007, 20.352], [5.504, 2.022, 19.198], [0.167, 3.764, 22.861], [6.888, 8.958, 21.067], [0.168, 7.264, 22.86], [10.345, 9.013, 24.673], [9.198, 7.263, 24.253], [7.06, 0.596, 18.823], [6.894, 3.705, 18.984], [5.652, 5.412, 19.143], [10.154, 9.32, 17.29], [0.398, 8.804, 19.024], [3.946, 3.761, 24.251], [7.947, 0.263, 22.668], [9.322, 5.518, 20.802], [7.903, 2.015, 24.627], [7.948, 7.262, 22.668], [10.336, 0.283, 15.899], [1.553, 5.426, 20.998], [6.534, 2.014, 23.152], [4.282, 4.085, 15.705], [8.2, 4.864, 16.674], [4.099, 5.711, 20.421], [2.697, 0.264, 22.664], [5.419, 0.264, 22.86], [9.2, 0.262, 24.251], [0.168, 0.263, 22.856], [1.282, 5.515, 23.147], [2.909, 7.37, 20.603], [5.094, 2.012, 24.677], [6.535, 9.013, 23.15], [7.902, 0.168, 20.566], [5.421, 7.262, 22.859], [9.197, 3.762, 24.254], [7.903, 9.016, 24.625], [8.108, 7.286, 20.446], [2.694, 3.764, 22.666], [10.344, 5.514, 24.675], [3.992, 2.86, 12.505], [3.979, 0.627, 18.662], [1.077, 9.845, 14.637], [6.878, 7.087, 18.876], [6.379, 7.002, 15.463], [2.396, 3.406, 16.597], [4.851, 5.973, 17.385], [3.58, 6.857, 15.073], [5.328, 2.242, 14.544], [7.604, 8.581, 16.888], [2.357, 6.717, 11.973], [8.356, 0.152, 16.026], [1.987, 3.09, 14.204], [3.875, 10.347, 16.993], [3.346, 1.143, 15.842], [9.279, 7.144, 15.498], [0.488, 5.202, 16.835], [5.437, 5.034, 13.765], [9.595, 7.095, 18.875], [9.256, 1.78, 20.421], [9.55, 5.46, 15.789], [7.942, 2.286, 17.067], [2.286, 2.737, 12.488], [1.656, 7.152, 19.03], [1.945, 0.939, 12.678], [4.93, 5.952, 15.528]]}, "structure_after_r2SCAN": {"cell_angstrom": [10.5, 10.5, 30.0], "elements": "O O O O O O O O O Si O O Si Si O Si Si Si O O O O O O O Si O O O O O Si O O O O O O O O O O Si Si Si O Si O O O Si O O O Si Si O O Si Si Si O Si O Si Si O O Si O Si Si O Hf O O O O O O O Hf Hf O O O Hf Hf O Hf O O O Hf Hf O Hf O O O Hf O O O O O O Hf O O O O Hf O O Hf O Hf Hf O O O O Hf O Hf O O O O O Hf O Hf Hf O Hf Hf O Hf O Hf O O O O O O O Pr O O Pr Pr O O O Mo O O O O O O Mo Pr Mo O O Mo", "tags": "10010001001010111010110111011000110111100011001000000010111011111011000022212112122111212112221111111212121121222111112212211211122222122122212211111111111111111111111111", "positions_angstrom": [[3.933, 0.465, 9.793], [7.977, 2.748, 6.95], [0.426, 9.484, 7.532], [1.363, 4.212, 11.99], [2.584, 2.646, 5.822], [4.185, 0.449, 6.284], [9.515, 9.741, 5.346], [1.417, 5.728, 9.828], [2.039, 4.202, 7.849], [7.746, 1.691, 8.145], [0.31, 9.538, 12.056], [6.371, 1.012, 7.689], [3.151, 1.811, 9.304], [0.568, 9.525, 5.906], [10.039, 1.445, 14.319], [5.104, 4.45, 9.478], [1.209, 5.699, 11.428], [9.56, 9.828, 8.32], [6.407, 1.675, 11.823], [1.297, 8.131, 5.408], [8.523, 6.288, 10.102], [4.386, 2.983, 9.149], [8.597, 4.931, 5.708], [9.624, 9.36, 9.834], [7.773, 2.211, 9.704], [6.385, 0.018, 12.047], [0.085, 3.268, 6.32], [7.436, 5.863, 12.373], [5.311, 4.771, 11.064], [8.351, 9.051, 7.564], [9.152, 0.88, 8.15], [5.559, 10.349, 6.942], [4.998, 7.077, 12.292], [10.246, 6.206, 11.963], [2.138, 6.81, 7.584], [5.892, 10.296, 13.492], [8.235, 0.178, 11.639], [8.902, 2.7, 12.168], [2.163, 2.312, 10.451], [9.245, 4.48, 8.292], [2.243, 1.184, 7.975], [7.773, 6.522, 7.66], [8.692, 6.578, 11.665], [3.583, 7.724, 11.813], [9.147, 3.828, 6.784], [1.614, 5.299, 5.526], [9.094, 2.617, 13.828], [8.038, 7.598, 5.323], [1.598, 0.23, 5.573], [6.657, 4.666, 8.919], [1.607, 3.85, 6.33], [4.051, 5.562, 8.842], [10.165, 6.702, 6.688], [6.602, 9.758, 5.802], [7.911, 1.858, 11.249], [1.216, 6.734, 6.249], [9.721, 4.124, 14.201], [5.978, 9.704, 10.727], [4.688, 9.551, 9.706], [2.69, 1.112, 6.405], [5.795, 5.64, 12.366], [2.979, 8.974, 12.644], [9.378, 9.42, 11.404], [3.826, 8.303, 10.287], [1.628, 9.793, 13.003], [8.066, 5.465, 8.84], [7.667, 2.521, 14.574], [8.536, 8.175, 11.955], [8.619, 6.443, 6.287], [5.19, 9.317, 8.173], [2.451, 5.576, 8.597], [8.099, 9.102, 5.953], [5.494, 3.221, 22.643], [4.024, 6.721, 24.031], [2.729, 1.474, 24.406], [6.809, 1.51, 20.778], [5.171, 8.471, 24.456], [6.878, 4.929, 20.754], [1.738, 3.214, 18.779], [8.024, 3.222, 22.453], [9.304, 8.695, 19.935], [6.611, 4.971, 22.934], [1.36, 1.474, 22.931], [1.625, 1.608, 20.8], [9.67, 3.238, 18.794], [0.326, 1.357, 17.055], [1.361, 8.473, 22.928], [0.454, 1.562, 19.129], [10.422, 1.471, 24.457], [2.963, -0.34, 20.318], [5.794, 1.584, 16.829], [2.73, 8.476, 24.403], [2.728, 4.977, 24.404], [4.024, -0.279, 24.033], [8.271, 3.226, 20.349], [4.397, 3.212, 18.712], [3.088, 3.249, 20.337], [4.124, 1.415, 20.503], [2.734, 8.916, 16.794], [5.479, 9.153, 16.32], [0.34, 4.975, 19.141], [2.774, 6.723, 22.446], [1.546, 8.41, 20.81], [5.169, 4.97, 24.456], [1.376, -0.287, 19.011], [7.979, 4.974, 24.41], [4.017, 8.487, 20.12], [5.572, 1.522, 18.963], [0.244, 3.224, 22.644], [6.956, 8.432, 20.85], [0.245, 6.723, 22.643], [10.423, 8.473, 24.456], [9.275, 6.722, 24.036], [7.15, 0.079, 18.578], [6.957, 3.202, 18.775], [5.71, 4.922, 18.967], [10.208, 8.9, 17.135], [0.464, 8.292, 18.835], [4.023, 3.22, 24.034], [8.024, -0.277, 22.452], [9.387, 4.985, 20.581], [7.981, 1.474, 24.411], [8.026, 6.722, 22.452], [10.392, -0.126, 15.761], [1.625, 4.901, 20.78], [6.612, 1.473, 22.936], [4.329, 3.841, 15.64], [8.287, 4.437, 16.58], [4.176, 5.184, 20.269], [2.774, -0.277, 22.447], [5.496, -0.277, 22.644], [9.277, -0.279, 24.035], [0.246, -0.277, 22.64], [1.36, 4.974, 22.93], [2.981, 6.848, 20.381], [5.171, 1.472, 24.461], [6.612, 8.472, 22.933], [7.953, -0.35, 20.353], [5.498, 6.722, 22.643], [9.274, 3.222, 24.038], [7.98, 8.475, 24.409], [8.184, 6.766, 20.24], [2.772, 3.223, 22.449], [10.422, 4.973, 24.458], [3.98, 2.778, 12.485], [4.04, 0.145, 18.42], [1.155, 9.529, 14.488], [6.959, 6.572, 18.69], [6.472, 6.609, 15.513], [2.44, 2.99, 16.482], [4.744, 5.703, 17.37], [3.678, 6.667, 14.978], [5.39, 2.113, 14.412], [7.663, 8.255, 16.808], [2.423, 6.612, 11.957], [8.432, -0.218, 15.849], [1.931, 2.974, 14.166], [4.013, 10.026, 16.681], [3.46, 0.891, 15.59], [9.324, 6.793, 15.487], [0.58, 4.769, 16.785], [5.493, 4.827, 13.713], [9.673, 6.594, 18.682], [9.324, 1.24, 20.23], [9.631, 5.114, 15.753], [8.035, 1.891, 16.894], [2.278, 2.636, 12.458], [1.733, 6.644, 18.81], [2.013, 0.823, 12.651], [4.94, 5.692, 15.524]]}, "notes_on_the_results": {"known_limit": "Where our DFT code holds a lanthanide's 4f shell in the core, it uses pslibrary's PAW files with an added f projector. That projector was set by agreement with VASP, so a repeat in VASP isn't wholly independent. "}, "run_times": ["melt and quench of 2 cells with the learned potential PET-MAD, 64 runs (170 atoms): 4,188 to 8,327 s each on 4 vCPUs (AMD EPYC).", "r²SCAN relaxation in our DFT code, 128 runs (170 atoms): 178 to 1,289 s each on 16 vCPUs (AMD EPYC, Intel Xeon).", "HSE06 single point in our DFT code, 4 runs (170 atoms): 519 to 1,327 s each on 16 vCPUs (AMD EPYC, Intel Xeon)."]}